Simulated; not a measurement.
{"formula": "TlBrF", "space_group": "Pm", "property": "band gap", "method": {"name": "HSE06, without phonons or spin–orbit coupling, but for the values that name the coupling", "program": "dft", "known_error": "In our tests on 150 semiconductors to which it gave 1 to 4 eV, HSE06 missed the measured gap by 0.3 eV on average, and was up to about 1 eV too narrow in ionic ones."}, "notes": ["The change that spin–orbit coupling makes to the gap is from HSE06 made self-consistent with it.", "Coordinates of k are in the reciprocal axes of the conventional cell."], "values": {"band_gap_eV": 2.51, "gap_type": "indirect", "valence_top_at": "zone-boundary point k = (0.5, 0, 0)", "conduction_bottom_at": "Γ", "least_direct_gap_eV": 2.66, "least_direct_gap_at": "zone-boundary point k = (0.5, 0, 0)", "band_gap_with_spin_orbit_eV": 2.47, "least_direct_gap_with_spin_orbit_eV": 2.62}, "structure": {"cell": {"a": 5.614, "b": 3.854, "c": 6.846, "beta": 95.37}, "sites": [["Tl", "1a", 0, 0, 0], ["Tl", "1b", 0.2975, 0.5, 0.5166], ["Br", "1a", 0.5728, 0, 0.3546], ["Br", "1b", 0.4823, 0.5, 0.88], ["F", "1a", 0.1067, 0, 0.595], ["F", "1b", 0.0533, 0.5, 0.259]], "relaxed_in": "r²SCAN+rVV10", "starting_structure": "a calculated one from the Alexandria database"}, "ground_state": {"method": "r²SCAN+rVV10", "program": "dft", "energy_above_hull_meV_per_atom": 24, "band_gap_eV": 1.91, "band_gap_with_spin_orbit_eV": 1.86, "magnetic_order": "none"}, "run_times": {"this_property": ["HSE06 single point with band energies, 2 runs (6 atoms): 5 s (45 k-points, bands at 1 k-point) and 15 s (72 k-points, bands at 5 k-points) on 16 vCPUs.", "HSE06+SOC single point with band energies (6 atoms, 45 k-points, bands at 1 k-point): 69 s on 16 vCPUs (Intel Xeon).", "Together these used 24 vCPU-minutes."]}}